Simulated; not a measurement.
{"material": "amorphous Hf₇₅Zr₁₇Si₈ oxide", "family": "amorphous high-κ oxides", "design": {"base": "Hf", "second": "Si", "second_percent": 8, "third": "Zr", "third_percent": 17, "fourth": null, "fourth_percent": 0, "nitrogen": 0}, "nominal_atomic_percent": {"Hf": 25.0, "O": 66.67, "Si": 2.67, "Zr": 5.67}, "method": "One cell of this glass, which learned potentials quenched from the melt and DFT then relaxed. One cell's values scatter about the glass's. Springs kept the hot anions from pairing. So fast a quench leaves more disorder than a real glass has, and the composition may really crystallise or unmix. VASP then calculated the cells in r²SCAN+rVV10 at one k-point, without spin. A cell counts as relaxed if no force is over 0.15 eV/Å. A learned potential proposes how the ions follow a strain or a field, and directions in which it slides are pinned. That can leave one cell's modulus a fifth too high. The moduli are Voigt's averages, an upper bound. Neighbours are counted within 1.32 times the cation's usual distance to its three nearest anions, and their means are over the cations. The mean bond length averages each kind of bond's median. The formation energy is from the elements' crystals and molecules, whose runs had their own cutoff and k-meshes, with no correction. The electrons' responses are plain r²SCAN's. The spectrum is of independent electrons on a finer mesh, with the empty bands raised by HSE06's shift. Tauc's line is fitted where α is 30,000 to 200,000 per cm, and no gap is given where it ends well below the cells' lowest transitions. The index is at 633 nm, from ε∞ in a finite field, with that spectrum's dispersion.", "check_against_measurements": {"summary": "Against measurements on dense films and bulk glasses of oxides and oxynitrides, this method's mean error, and its root-mean-square error in a change, were: density 1% low and 5% (45 cases); Young's modulus 18% low and 21% (29 cases); index 1% high and 3% (34 cases); dielectric constant κ 3% low and 37% (76 cases); Tauc gap 13% low and 23% (31 cases, and 1 with no value). Over amorphous materials of all sorts, they were 1% high and 2% for 50 bond lengths, and 1% high and 13% for 53 coordination numbers. No formation energy or thermal conductivity was compared.", "properties": {"density": {"bar": "met", "least_change_taken_as_resolved": "12%"}, "Young's modulus": {"bar": "missed, with an error in a change of 21% (23% among films), against a bar of 11% and 64% for predicting no change", "least_change_taken_as_resolved": "26%"}, "refractive index": {"bar": "missed, with an error in a change of 4.1% among films, against a bar of 3.5% and 19% for predicting no change", "least_change_taken_as_resolved": "7%"}, "dielectric constant κ": {"bar": "missed, with an error in a change of 37% (45% among films), against a bar of 15% and 90% for predicting no change", "least_change_taken_as_resolved": "57%"}, "Tauc gap": {"bar": "missed, with an error in a change of 23%, against a bar of 9% and 39% for predicting no change", "least_change_taken_as_resolved": "26%"}, "mean bond length": {"bar": "missed, with an error in a change of 2.7% among films, against a bar of 2% and 22% for predicting no change", "least_change_taken_as_resolved": "4%"}, "mean coordination number": {"bar": "missed, with an error in a change of 13% (15% among films), against a bar of 10% and 69% for predicting no change", "least_change_taken_as_resolved": "17%"}}}, "atoms_in_the_cell": {"Hf": 25, "O": 66, "Si": 3, "Zr": 5}, "density_g_per_cm3": 8.367, "youngs_modulus_gpa": 142.494, "mean_coordination": 6.455, "mean_bond_length_angstrom": 2.097, "formation_energy_ev_per_atom": -3.638, "bulk_modulus_gpa": 136.901, "shear_modulus_gpa": 53.71, "failures": [], "structure_from_the_learned_potential": {"cubic_cell_side_angstrom": 10.659, "positions_angstrom": {"Hf": [[7.334, 0.784, 0.516], [9.609, 6.599, 0.243], [7.958, 3.855, 9.342], [1.621, 6.668, 2.175], [0.417, 7.61, 5.222], [1.686, 10.037, 3.502], [4.747, 4.551, 3.368], [4.337, 0.718, 2.183], [9.82, 0.633, 5.755], [7.59, 4.017, 5.834], [4.527, 3.371, 0.122], [8.345, 6.254, 3.551], [4.841, 7.708, 3.796], [3.761, 0.335, 9.159], [8.819, 6.362, 7.618], [7.116, 1.397, 3.956], [8.489, 9.345, 2.64], [3.643, 8.321, 0.393], [6.539, 6.106, 0.924], [9.448, 3.405, 1.656], [5.822, 6.425, 8.524], [3.232, 6.441, 6.558], [1.146, 4.758, 9.727], [6.937, 0.935, 7.528], [0.214, 9.688, 0.631]], "O": [[1.074, 2.969, 8.91], [6.273, 3.55, 4.229], [4.61, 4.922, 7.38], [8.665, 10.425, 7.073], [9.612, 7.882, 6.666], [8.15, 2.479, 8.003], [2.245, 0.853, 7.883], [3.956, 9.65, 3.392], [10.55, 6.071, 3.79], [6.552, 10.503, 5.762], [8.573, 10.549, 4.335], [7.697, 6.208, 5.458], [3.762, 7.217, 2.116], [4.282, 8.344, 5.628], [4.441, 2.624, 8.823], [1.414, 5.71, 5.702], [8.239, 2.048, 2.469], [7.235, 4.989, 7.666], [3.231, 2.882, 6.433], [9.674, 4.425, 10.134], [4.004, 2.856, 2.32], [6.696, 8.488, 4.052], [2.086, 6.944, 0.024], [4.251, 5.949, 4.779], [0.674, 2.13, 5.972], [9.549, 4.68, 6.58], [2.177, 5.769, 8.319], [6.758, 10.572, 2.339], [1.766, 7.959, 6.794], [8.799, 10.058, 0.743], [5.378, 7.278, 10.422], [2.674, 4.131, 0.281], [2.042, 9.239, 1.484], [2.347, 1.082, 2.598], [0.475, 2.506, 0.732], [10.521, 10.211, 2.604], [5.564, 1.802, 0.812], [0.428, 5.276, 1.14], [8.349, 2.114, 5.46], [6.2, 6.146, 3.039], [7.927, 7.544, 1.666], [6.091, 4.57, 9.961], [4.223, 7.372, 8.035], [7.879, 6.378, 9.717], [4.477, 10.155, 0.434], [6.645, 0.342, 9.369], [2.656, 0.535, 5.313], [8.336, 5.139, 1.567], [10.461, 6.258, 8.873], [2.765, 1.574, 10.532], [8.246, 2.49, 0.111], [4.808, 0.239, 7.458], [0.414, 9.825, 5.179], [1.807, 7.982, 3.816], [9.168, 8.071, 4.196], [10.501, 7.733, 1.671], [2.495, 4.889, 3.02], [2.73, 9.244, 9.39], [7.079, 7.695, 7.498], [5.052, 4.855, 1.412], [0.436, 0.425, 9.894], [10.429, 8.362, 9.859], [5.117, 1.133, 4.024], [8.809, 4.33, 4.092], [5.932, 2.697, 6.69], [0.265, 3.176, 3.212]], "Si": [[2.168, 1.613, 6.466], [4.551, 3.288, 7.33], [1.183, 1.815, 10.032]], "Zr": [[4.521, 10.339, 5.468], [1.427, 7.722, 8.758], [7.778, 8.712, 5.797], [0.124, 4.337, 4.952], [1.972, 3.141, 2.086]]}}, "structure_relaxed_by_dft": {"cubic_cell_side_angstrom": 10.634, "positions_angstrom": {"Hf": [[7.304, 0.78, 0.532], [9.583, 6.585, 0.237], [7.937, 3.836, 9.32], [1.601, 6.651, 2.182], [0.411, 7.592, 5.21], [1.678, 10.01, 3.504], [4.717, 4.532, 3.355], [4.325, 0.714, 2.177], [9.789, 0.64, 5.761], [7.563, 4.02, 5.806], [4.512, 3.37, 0.124], [8.329, 6.231, 3.53], [4.825, 7.677, 3.787], [3.844, 0.336, 9.163], [8.803, 6.348, 7.608], [7.09, 1.396, 3.961], [8.464, 9.324, 2.642], [3.629, 8.285, 0.387], [6.52, 6.091, 0.931], [9.427, 3.389, 1.635], [5.808, 6.411, 8.51], [3.23, 6.441, 6.535], [1.141, 4.761, 9.7], [6.911, 0.928, 7.506], [0.209, 9.67, 0.629]], "O": [[1.092, 2.978, 8.867], [6.263, 3.538, 4.21], [4.601, 4.917, 7.367], [8.629, 10.384, 7.068], [9.586, 7.866, 6.651], [8.129, 2.448, 7.995], [2.278, 0.878, 7.916], [3.941, 9.623, 3.384], [10.533, 6.055, 3.771], [6.545, 10.512, 5.716], [8.564, 10.527, 4.333], [7.663, 6.194, 5.429], [3.74, 7.182, 2.118], [4.256, 8.313, 5.612], [4.46, 2.608, 8.802], [1.422, 5.702, 5.675], [8.215, 2.022, 2.453], [7.222, 4.976, 7.645], [3.231, 2.882, 6.411], [9.653, 4.41, 10.107], [3.99, 2.844, 2.313], [6.668, 8.487, 4.036], [2.064, 6.922, 0.028], [4.242, 5.922, 4.771], [0.68, 2.129, 5.972], [9.526, 4.684, 6.557], [2.171, 5.78, 8.293], [6.73, 10.553, 2.347], [1.753, 7.954, 6.769], [8.768, 10.03, 0.736], [5.37, 7.266, 10.406], [2.663, 4.126, 0.276], [2.033, 9.2, 1.481], [2.333, 1.07, 2.593], [0.479, 2.494, 0.699], [10.491, 10.188, 2.599], [5.544, 1.802, 0.814], [0.415, 5.258, 1.141], [8.342, 2.123, 5.454], [6.182, 6.129, 3.039], [7.906, 7.522, 1.676], [6.073, 4.565, 9.935], [4.215, 7.368, 8.024], [7.86, 6.36, 9.689], [4.486, 10.107, 0.456], [6.531, 0.369, 9.361], [2.644, 0.526, 5.324], [8.306, 5.115, 1.553], [10.441, 6.242, 8.856], [2.789, 1.572, 10.519], [8.228, 2.474, 0.105], [4.802, 0.246, 7.409], [0.403, 9.807, 5.175], [1.806, 7.961, 3.812], [9.141, 8.044, 4.182], [10.466, 7.722, 1.669], [2.486, 4.861, 3.018], [2.761, 9.226, 9.362], [7.062, 7.677, 7.474], [5.033, 4.842, 1.411], [0.448, 0.418, 9.854], [10.392, 8.343, 9.833], [5.082, 1.15, 4.015], [8.801, 4.314, 4.07], [5.932, 2.698, 6.663], [0.257, 3.15, 3.192]], "Si": [[2.171, 1.61, 6.482], [4.549, 3.284, 7.309], [1.214, 1.804, 9.97]], "Zr": [[4.516, 10.315, 5.438], [1.428, 7.726, 8.736], [7.761, 8.685, 5.782], [0.134, 4.312, 4.94], [1.96, 3.114, 2.07]]}}, "run_times": ["melt and quench on the learned potential PET-MAD-S 1.6 (with VASP's single points, to correct its pressure), 6 runs (99 to 102 atoms): 3,569 to 8,179 s each on 4 vCPUs (AMD EPYC, Intel Xeon).", "r²SCAN+rVV10 relaxation in VASP, 6 runs (99 to 102 atoms): 350 to 2,167 s each on 16 vCPUs (AMD EPYC).", "r²SCAN response to a field in VASP, 4 runs (99 to 102 atoms): 1,174 to 2,642 s each on 16 vCPUs (AMD EPYC, Intel Xeon).", "r²SCAN+rVV10 force constants in VASP, 4 runs (99 to 102 atoms): 612 to 840 s each on 16 vCPUs (AMD EPYC).", "r²SCAN+rVV10 elastic constants in VASP, 6 runs (99 to 102 atoms): 740 to 1,692 s each on 16 vCPUs (AMD EPYC, Intel Xeon).", "HSE06 levels in VASP, 4 runs (99 to 102 atoms): 264 to 330 s each on 16 vCPUs (AMD EPYC).", "r²SCAN optical spectrum in VASP, 4 runs (99 to 102 atoms): 545 to 858 s each on 16 vCPUs (AMD EPYC, Intel Xeon)."]}